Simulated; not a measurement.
{"formula": "HfZrPt2Sn2", "space_group": "Pm", "property": "Mössbauer parameters", "of": {"nucleus": "119Sn"}, "method": {"name": "r²SCAN", "program": "dft", "known_error": "In our tests its isomer shifts missed 27 measured ones by 0.12 mm/s on average, and its splittings were typically a quarter off, and too large for tin(II)."}, "notes": ["The parameters are for atoms at rest. Velocities are for the γ ray of 23.87 keV. The splitting has the sign of eQVzz, for the excited level's tabulated quadrupole moment Q of −132 mb (Stone, IAEA, INDC(NDS)-0833, 2021). A site's number counts its element's sites in the structure's order.", "The isomer shift is against CaSnO₃ or SnO₂, from the density at the nucleus by a straight line that is fitted to the measured shifts of 27 sites. How well it ranks similar crystals hasn't been tested.", "Spin–orbit coupling is left out, which can move the gradients at and beside Hf, Pt and Sn. In our tests it moved some heavy elements' by next to nothing, and Bi's in Bi₂Se₃ by over half.", "Where the asymmetry is near 1, the signs and Vzz's axis say little.", "The remaining notes are on the crystal's structure and ground state.", "In an intermetallic compound, boride, carbide or silicide of a transition metal, the gap in r²SCAN can be too wide as well as too narrow.", "With spin–orbit coupling a gap in r²SCAN is usually too narrow, so it needn't be nearer the real one than the gap without."], "caution": "The crystal's structure or ground state is in some doubt; see the notes after the results.", "values": {"sites": {"Sn1": {"isomer_shift_mm_per_s": 1.47, "quadrupole_splitting_mm_per_s": -0.12, "Vzz_1e21_V_per_m2": 1.41, "asymmetry": 0.07, "Vzz_axis": "at 54° to its shortest bond (to Pt)"}, "Sn2": {"isomer_shift_mm_per_s": 1.45, "quadrupole_splitting_mm_per_s": -0.09, "Vzz_1e21_V_per_m2": 1.07, "asymmetry": 0.34, "Vzz_axis": "at 81° to its shortest bond (to Pt)"}, "Sn3": {"isomer_shift_mm_per_s": 1.49, "quadrupole_splitting_mm_per_s": 0.08, "Vzz_1e21_V_per_m2": -0.85, "asymmetry": 0.76, "Vzz_axis": "along b"}, "Sn4": {"isomer_shift_mm_per_s": 1.45, "quadrupole_splitting_mm_per_s": 0.08, "Vzz_1e21_V_per_m2": -0.91, "asymmetry": 0.19, "Vzz_axis": "towards a neighbouring Pt"}, "Sn5": {"isomer_shift_mm_per_s": 1.45, "quadrupole_splitting_mm_per_s": 0.08, "Vzz_1e21_V_per_m2": -0.95, "asymmetry": 0.01, "Vzz_axis": "towards a neighbouring Pt"}, "Sn6": {"isomer_shift_mm_per_s": 1.43, "quadrupole_splitting_mm_per_s": -0.07, "Vzz_1e21_V_per_m2": 0.73, "asymmetry": 0.89, "Vzz_axis": "along a"}, "Sn7": {"isomer_shift_mm_per_s": 1.47, "quadrupole_splitting_mm_per_s": 0.09, "Vzz_1e21_V_per_m2": -1.04, "asymmetry": 0.46, "Vzz_axis": "at 29° to its shortest bond (to Pt)"}, "Sn8": {"isomer_shift_mm_per_s": 1.43, "quadrupole_splitting_mm_per_s": 0.12, "Vzz_1e21_V_per_m2": -1.41, "asymmetry": 0.01, "Vzz_axis": "at 54° to its shortest bond (to Pt)"}}, "mean_isomer_shift_mm_per_s": 1.46}, "structure": {"cell": {"a": 8.996, "b": 4.498, "c": 13.496, "beta": 109.47}, "sites": [["Hf", "1a", 0, 0, 0], ["Hf", "1a", 0.2499, 0, 0.5004], ["Hf", "1a", 0.4998, 0, 0.0001], ["Hf", "1b", 0.1252, 0.5, 0.7504], ["Zr", "1a", 0.7502, 0, 0.5005], ["Zr", "1b", 0.3748, 0.5, 0.2502], ["Zr", "1b", 0.6251, 0.5, 0.7505], ["Zr", "1b", 0.875, 0.5, 0.2501], ["Pt", "1a", 0.1877, 0, 0.8752], ["Pt", "1a", 0.4363, 0, 0.376], ["Pt", "1a", 0.688, 0, 0.8766], ["Pt", "1a", 0.9393, 0, 0.3758], ["Pt", "1b", 0.0619, 0.5, 0.1236], ["Pt", "1b", 0.3109, 0.5, 0.6249], ["Pt", "1b", 0.5615, 0.5, 0.1238], ["Pt", "1b", 0.8146, 0.5, 0.6264], ["Sn", "1a", 0.1247, 0, 0.2496], ["Sn", "1a", 0.3747, 0, 0.7503], ["Sn", "1a", 0.6248, 0, 0.25], ["Sn", "1a", 0.8758, 0, 0.7511], ["Sn", "1b", 0.0005, 0.5, 0.5005], ["Sn", "1b", 0.2497, 0.5, 0.9995], ["Sn", "1b", 0.4999, 0.5, 0.5009], ["Sn", "1b", 0.7499, 0.5, 0.0002]], "relaxed_in": "r²SCAN", "starting_structure": "a calculated one from the Open Quantum Materials Database"}, "ground_state": {"method": "r²SCAN", "program": "dft", "energy_above_hull_meV_per_atom": 0, "magnetic_order": "none"}, "notes_on_the_results": {"notes": ["By Löwdin's projections, Sn1's valence shell holds 1.38 s and 3.15 p electrons, of which the p orbital along the axis of Vzz holds 1.05 electrons, and the two across it 1.05 each on average; Sn2's valence shell holds 1.37 s and 3.15 p electrons, of which the p orbital along the axis of Vzz holds 1.05 electrons, and the two across it 1.05 each on average; Sn8's valence shell holds 1.37 s and 3.14 p electrons, of which the p orbital along the axis of Vzz holds 1.05 electrons, and the two across it 1.04 each on average. These counts move charge from anions to cations, so they compare only between sites with like neighbours, and to about 0.03 electron. In our tests an imbalance of under 0.2 electron followed the gradient poorly. In a few test crystals an s electron was worth about +3.6 mm/s of shift, and a p electron −0.4.", "The remaining notes are on the crystal's structure and ground state.", "The ground state's band edges weren't searched for again with spin–orbit coupling, so its gap with that may be too wide."]}, "run_times": {"this_property": ["r²SCAN single point with electric field gradients (24 atoms, 72 k-points): 38 s on 16 vCPUs (AMD EPYC).", "r²SCAN single point (24 atoms, 72 k-points): 51 s on 16 vCPUs (AMD EPYC).", "Together these used 24 vCPU-minutes."]}}